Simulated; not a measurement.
{"formula": "KCuPuBr5", "space_group": "C2/c", "property": "effective masses", "method": {"name": "r²SCAN+rVV10 without spin–orbit coupling or phonons, as the bare bands' conductivity masses, averaged over each edge's carriers at 300 K", "program": "The DFT code and BoltzTraP2 26.3.1"}, "notes": ["A carrier's mass is the harmonic mean over directions.", "The distance to the next band is the least at one k-point, among the states within 0.1 eV of the edge.", "A density-of-states mass is that of one band with both spins which would hold as many carriers.", "The moments are held in their order, which a real crystal may have lost at 300 K. Another order, even of nearly the same energy, can halve or double a heavy mass.", "In reality an actinide's 5f bands are much changed by spin–orbit coupling and by correlation, which are left out, so the figures for any edge that is made of them are only a rough guide.", "Coordinates of k are in the reciprocal axes of the conventional cell.", "The remaining notes are on the crystal's structure and ground state.", "r²SCAN binds monovalent Cu in halides too weakly against divalent Cu and the metal, by 0.3 to 0.5 eV for each Cu atom in our tests against measurement. So it makes the real CuCl, CuBr and CuI unstable, and halides with less Cu too stable.", "A partly filled 5f shell has several states in r²SCAN, and a calculation can end in one that is up to 0.1 eV per atom above the lowest, with another gap and another ranking of the magnetic orders.", "r²SCAN puts the filled 5f levels of plutonium too high and the empty ones too low, so the real gap may be much wider than r²SCAN's, as it was by 1.5 to 2 eV in our tests of three dioxides.", "With spin–orbit coupling a gap in r²SCAN+rVV10 is usually too narrow, so it needn't be nearer the real one than the gap without.", "r²SCAN+rVV10 can choose the wrong magnetic order, or give one to a crystal that really has none."], "caution": "Some of these results are doubtful; see the notes after them.", "values": {"electron_mass_mₑ": 21, "electron_masses_by_direction_mₑ": {"along c": 15, "along b": 23, "normal to the bc plane": 35}, "electron_density_of_states_mass_mₑ": 11, "effective_density_of_conduction_states_at_300_K_per_cm3": 8.5e+20, "conduction_bottom_at": "zone-boundary point k = (0, 1, 0)", "distance_to_the_next_conduction_band_of_its_spin_eV": 0.0, "distance_to_the_conduction_bottom_of_the_other_spin_eV": 1.71, "hole_mass_mₑ": 7.2, "hole_masses_by_direction_mₑ": {"along b": 5.1, "at 8° from a": 6.0, "at 8° from the normal to the ab plane": 18}, "hole_density_of_states_mass_mₑ": 5.1, "effective_density_of_valence_states_at_300_K_per_cm3": 2.9e+20, "valence_top_at": "Γ", "distance_to_the_next_valence_band_of_its_spin_eV": 0.0, "distance_to_the_valence_top_of_the_other_spin_eV": 0.15}, "structure": {"cell": {"a": 9.072, "b": 12.158, "c": 10.267, "beta": 112.16}, "sites": [["K", "4e", 0, 0.3714, 0.25], ["Cu", "4e", 0, 0.6883, 0.25], ["Pu", "4a", 0, 0, 0], ["Br", "4e", 0, 0.1051, 0.25], ["Br", "8f", 0.1326, 0.2056, 0.6267], ["Br", "8f", 0.1823, 0.4222, 0.9465]], "relaxed_in": "r²SCAN+rVV10", "starting_structure": "a calculated one from the Alexandria database"}, "ground_state": {"method": "r²SCAN+rVV10", "program": "dft", "energy_above_hull_meV_per_atom": 70, "magnetic_order": "ferromagnetic", "kind_of_order_is_decided_in_this_method": false}, "notes_on_the_results": {"notes": ["The gap of these bands, 0.87 eV, is well under HSE06's, 2.69, so their edges may be other states than the real ones, or have other shapes.", "The remaining notes are on the crystal's structure and ground state.", "The ground state's moments on plutonium are the spins alone, without the orbital moments that spin–orbit coupling brings. The real moments on plutonium, and their order, may be quite different, or they may vanish.", "The magnetic order is undecided, since the lowest states are too close to rank with confidence.", "The gap depends on the order: in r²SCAN+rVV10 and on the same k-points, another state, with opposed spins and no net moment, has a gap that is 0.05 eV wider."], "on_the_method": {"known_error": "We have no test on magnets or on bands as narrow as its electrons' and holes', whose masses depend strongly on the functional, and whose real carriers often hop as small polarons."}}, "run_times": {"this_property": ["r²SCAN+rVV10 single point with band energies, 5 runs (16 atoms, 96 k-points, spin-polarised): from 85 s (bands at 32 k-points) to 2.9 min (bands at 320 k-points) on 16 vCPUs (AMD EPYC), summing to 11 min.", "BoltzTraP2, band interpolation and Boltzmann transport (16 atoms, 22 bands, 438 irreducible k-points): 5 s on 4 vCPUs (Intel Xeon).", "Together these used 3.1 vCPU-hours."]}}